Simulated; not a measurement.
{"formula": "CuPd2Te2", "space_group": "Ibam", "property": "relaxed structure and formation energy", "method": {"name": "r²SCAN", "program": "our DFT code", "known_error": "On compounds other than oxides and halides in our tests, it missed measured formation enthalpies by 0.06 eV per atom and volumes by 1.6% on average. Its competing phases and elements may have used any of our builds. Put on one zero, their energies agreed within 0.13 meV per atom in nine of ten, but about one magnetic run in fifty ended in another state."}, "notes": ["The values with spin–orbit coupling rest on a further run, with no atom moved. All the others leave it out. In our tests on six compounds, our DFT code and VASP differed by 0.01 eV per atom on average in the coupling's effect on the formation energy.", "The hull is built from a list of measured and predicted phases of these elements, in the same method. Most of those were relaxed by a learned potential and then loosely by DFT, which in a few left the potential's cell as it was.", "In our tests the cohesive energies of 22 transition metals missed by 0.4 eV per atom on average, and a compound carries its elements' errors in proportion.", "The states at the Fermi level are averaged over about 0.1 eV.", "The formation energy is relative to fcc Cu, fcc Pd (ferromagnetic in r²SCAN, unlike the real metal; the moments lower that metal by about 10 meV per Pd atom) and trigonal Te.", "Our list of phases has no other structure of this formula, so none was compared."], "values": {"formation_energy_eV_per_atom": -0.212, "energy_above_hull_meV_per_atom": 87, "cohesive_energy_eV_per_atom": 3.54, "band_gap_eV": 0.0, "states_at_fermi_level_per_eV_per_atom": 0.56, "unenhanced_sommerfeld_coefficient_mJ_per_K2_per_mol_of_atoms": 1.33, "density_g_per_cm3": 9.02, "volume_Å3_per_atom": 19.58, "magnetic_order": "none", "formation_energy_with_spin_orbit_eV_per_atom": -0.201, "band_gap_with_spin_orbit_eV": 0.0, "states_at_fermi_level_with_spin_orbit_per_eV_per_atom": 0.55, "dimensions_of_bonding": 3, "is_polar": false, "nearest_neighbours_Å": {"Cu–Te": 2.67, "Pd–Te": 2.7}, "neighbours": {"Cu": "4 Te at 2.67 Å, 2 Cu at 2.76 Å and 4 Pd at 2.77 Å [CuTe₄ tetrahedron, angles 103 to 118°]", "Pd": "5 Te at 2.70 to 2.82 Å, 2 Cu at 2.77 Å and 1 Pd at 3.34 Å", "Te": "2 Cu at 2.67 Å and 5 Pd at 2.70 to 2.82 Å"}, "lowest_mixture_of_other_formulas": [{"formula": "Pd3Te2", "space_group": "R32", "share_of_atoms": 0.5, "formation_energy_eV_per_atom": -0.398, "structure_is_from": "OQMD"}, {"formula": "PdTe2", "space_group": "P-3m1", "share_of_atoms": 0.3, "formation_energy_eV_per_atom": -0.334, "structure_is_from": "the Materials Project"}, {"formula": "Cu", "share_of_atoms": 0.2}], "energy_above_that_mixture_meV_per_atom": 87}, "structure": {"cell": {"a": 6.406, "b": 11.061, "c": 5.526}, "sites": [["Cu", "4a", 0, 0, 0.25], ["Pd", "8j", 0.1777, 0.3893, 0], ["Te", "8j", 0.2408, 0.6417, 0]], "relaxed_in": "r²SCAN", "before_relaxation": {"source": "a calculated one from the Alexandria database", "space_group": "C2/c", "cell": {"a": 12.312, "b": 6.552, "c": 5.297, "beta": 112.9}, "sites": [["Cu", "4e", 0, 0.0056, 0.25], ["Pd", "8f", 0.0996, 0.3525, 0.117], ["Te", "8f", 0.1508, 0.2426, 0.6615]]}}, "notes_on_the_results": {"notes": ["DFT reaches this structure both by itself and after a learned potential has taken the relaxation's first steps. No distortion of lower symmetry was looked for, except any that an order of spins or orbitals brings, so the crystal may be unstable against one.", "The crystal's relaxation began in space group C2/c with 10 atoms in the primitive cell, and ended within 0.03 Å of the higher symmetry of space group Ibam.", "Through its 4 Te, Cu shares edges with 2 Cu and 4 Pd, and corners with 12 Pd. Through its 5 Te, Pd shares edges with 2 Cu and 7 Pd, and corners with 6 Cu and 6 Pd (Pd–Te–Pd 108 to 177°).", "No lower state came from starting with parallel or opposed spins."]}, "run_times": {"relaxation_and_ground_state": ["The learned potential PET-MAD, first guess at the structure, which DFT may not use (10 atoms): 11 s on 4 vCPUs (Intel Xeon).", "Our DFT code, r²SCAN single point, 5 runs (10 atoms): from 18 s (48 k-points, spin-polarised) to 27 s (224 k-points, light settings) on 4 vCPUs (Intel Xeon), summing to 1.8 min.", "Our DFT code, r²SCAN single point, 9 runs (spin-polarised, light settings): from 6 s (10 atoms, 189 k-points) to 49 s (20 atoms, 112 k-points) on 16 vCPUs, summing to 3.1 min.", "Our DFT code, r²SCAN relaxation, 6 runs (10 atoms): from 10 s (75 k-points, 4 steps) to 52 s (192 k-points, 12 steps) on 16 vCPUs (AMD EPYC), summing to 2.8 min.", "Our DFT code, r²SCAN single point with band energies (10 atoms, 245 k-points, bands at 304 k-points): 15 s on 16 vCPUs (AMD EPYC).", "Our DFT code, r²SCAN single point with density of states (10 atoms, 135 k-points, 1,080-point k-mesh for the density of states): 20 s on 16 vCPUs (Intel Xeon).", "Our DFT code, r²SCAN+SOC single point with density of states (10 atoms, 135 k-points, 1,080-point k-mesh for the density of states): 3.1 min on 16 vCPUs (AMD EPYC).", "Together these used 2.7 vCPU-hours."]}}